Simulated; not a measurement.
{"series": "Selective deposition: Ru(EtCp)₂ [bis(ethylcyclopentadienyl)ruthenium] on a layer of each inhibitor on bare tetragonal W₂N(001), of the β-Mo₂N type", "what_changes": "the inhibitor", "about": "These values are gathered from the members' own records, and the series may have further members that aren't given here. A pair of members is compared in the methods that have both. The methods disagree on it if two put it in opposite orders, each by more than any stated margin, and it's otherwise too close to tell if one is within that margin. Signs are counted likewise. A percentage is null where the mean size is within the margin. Agreement between methods doesn't show that they're right.", "quantities": [{"quantity": "the whole precursor's adsorption energy on the full layer, in eV", "methods_and_checks": ["Plane-wave PAW DFT on slabs in the DFT code. Learned potentials proposed the structures, r²SCAN+rVV10 converged them, and any other method is a single point on those. Energies have no zero-point terms. Each member has the fastest of its searched reactions, by transition-state theory at 250 °C and 10 Pa, so the sort can change along the series. A product can fall back until its by-product leaves, or until a further step uses it up, which is assumed to take a second. An H atom that splits off an arriving molecule on a metal is assumed not to return. The layer is one packing in a small periodic cell, on an ideal slab, and a missing molecule repeats in every cell. A real layer has a range of gaps, and boundaries and dirt, and can spread aside to make room. A co-reactant can also change it, as by hydrolysing a silane's remaining ligands. So these numbers don't say whether a real film grows. No barrier in a layer has been checked against a measurement. Forty cases on layers were searched again, from another seed and with twice the effort. In r²SCAN+rVV10, 76 bound states moved by 0.06 eV on average (5% of the binding), and three were lower by 0.2 to 0.9 eV. 126 reactions' tops moved by 0.15 eV (13% of their mean distance from the gas's level): 12 were lower by 0.2 to 1.3 eV, and 14 higher by 0.2 to 1.0. So the fastest rate at 250 °C moved over a hundredfold on 17 of 75 faces. Both searches share their potentials and their rules for sites, and can miss the same path. These are calculated steps on ideal slabs, and no forecast of whether or where a film grows, even where the methods agree. A rule that we built on such steps called 22 of 50 published cases of selective deposition rightly (44%), where always saying “no selectivity” gets 25."], "members": [{"member": "aniline", "r²SCAN+rVV10": -0.91, "rev-vdW-DF2": -0.79, "optB88-vdW": -1.07}]}, {"quantity": "the energy of the fastest reaction's top on the full layer, from the reactants, in eV", "methods_and_checks": ["Plane-wave PAW DFT on slabs in the DFT code. Learned potentials proposed the structures, r²SCAN+rVV10 converged them, and any other method is a single point on those. Energies have no zero-point terms. Each member has the fastest of its searched reactions, by transition-state theory at 250 °C and 10 Pa, so the sort can change along the series. A product can fall back until its by-product leaves, or until a further step uses it up, which is assumed to take a second. An H atom that splits off an arriving molecule on a metal is assumed not to return. The layer is one packing in a small periodic cell, on an ideal slab, and a missing molecule repeats in every cell. A real layer has a range of gaps, and boundaries and dirt, and can spread aside to make room. A co-reactant can also change it, as by hydrolysing a silane's remaining ligands. So these numbers don't say whether a real film grows. No barrier in a layer has been checked against a measurement. Forty cases on layers were searched again, from another seed and with twice the effort. In r²SCAN+rVV10, 76 bound states moved by 0.06 eV on average (5% of the binding), and three were lower by 0.2 to 0.9 eV. 126 reactions' tops moved by 0.15 eV (13% of their mean distance from the gas's level): 12 were lower by 0.2 to 1.3 eV, and 14 higher by 0.2 to 1.0. So the fastest rate at 250 °C moved over a hundredfold on 17 of 75 faces. Both searches share their potentials and their rules for sites, and can miss the same path. These are calculated steps on ideal slabs, and no forecast of whether or where a film grows, even where the methods agree. A rule that we built on such steps called 22 of 50 published cases of selective deposition rightly (44%), where always saying “no selectivity” gets 25."], "members": [{"member": "aniline", "note": "[C₆H₅N]H* + Ru(EtCp)₂ → [C₆H₅N]Ru(EtCp)* + EtCpH, where the inhibitor's group is in square brackets. Somewhere on its path other bonds changed too, or an inhibitor was pushed up.", "r²SCAN+rVV10": 1.97, "rev-vdW-DF2": 1.85, "optB88-vdW": 1.47}]}, {"quantity": "the whole precursor's adsorption energy on the layer with one molecule missing, in eV", "methods_and_checks": ["Plane-wave PAW DFT on slabs in the DFT code. Learned potentials proposed the structures, r²SCAN+rVV10 converged them, and any other method is a single point on those. Energies have no zero-point terms. Each member has the fastest of its searched reactions, by transition-state theory at 250 °C and 10 Pa, so the sort can change along the series. A product can fall back until its by-product leaves, or until a further step uses it up, which is assumed to take a second. An H atom that splits off an arriving molecule on a metal is assumed not to return. The layer is one packing in a small periodic cell, on an ideal slab, and a missing molecule repeats in every cell. A real layer has a range of gaps, and boundaries and dirt, and can spread aside to make room. A co-reactant can also change it, as by hydrolysing a silane's remaining ligands. So these numbers don't say whether a real film grows. No barrier in a layer has been checked against a measurement. Forty cases on layers were searched again, from another seed and with twice the effort. In r²SCAN+rVV10, 76 bound states moved by 0.06 eV on average (5% of the binding), and three were lower by 0.2 to 0.9 eV. 126 reactions' tops moved by 0.15 eV (13% of their mean distance from the gas's level): 12 were lower by 0.2 to 1.3 eV, and 14 higher by 0.2 to 1.0. So the fastest rate at 250 °C moved over a hundredfold on 17 of 75 faces. Both searches share their potentials and their rules for sites, and can miss the same path. These are calculated steps on ideal slabs, and no forecast of whether or where a film grows, even where the methods agree. A rule that we built on such steps called 22 of 50 published cases of selective deposition rightly (44%), where always saying “no selectivity” gets 25."], "members": [{"member": "aniline", "r²SCAN+rVV10": -1.19, "rev-vdW-DF2": -0.85, "optB88-vdW": -1.02}]}, {"quantity": "the energy of the fastest reaction's top on the layer with one molecule missing, from the reactants, in eV", "methods_and_checks": ["Plane-wave PAW DFT on slabs in the DFT code. Learned potentials proposed the structures, r²SCAN+rVV10 converged them, and any other method is a single point on those. Energies have no zero-point terms. Each member has the fastest of its searched reactions, by transition-state theory at 250 °C and 10 Pa, so the sort can change along the series. A product can fall back until its by-product leaves, or until a further step uses it up, which is assumed to take a second. An H atom that splits off an arriving molecule on a metal is assumed not to return. The layer is one packing in a small periodic cell, on an ideal slab, and a missing molecule repeats in every cell. A real layer has a range of gaps, and boundaries and dirt, and can spread aside to make room. A co-reactant can also change it, as by hydrolysing a silane's remaining ligands. So these numbers don't say whether a real film grows. No barrier in a layer has been checked against a measurement. Forty cases on layers were searched again, from another seed and with twice the effort. In r²SCAN+rVV10, 76 bound states moved by 0.06 eV on average (5% of the binding), and three were lower by 0.2 to 0.9 eV. 126 reactions' tops moved by 0.15 eV (13% of their mean distance from the gas's level): 12 were lower by 0.2 to 1.3 eV, and 14 higher by 0.2 to 1.0. So the fastest rate at 250 °C moved over a hundredfold on 17 of 75 faces. Both searches share their potentials and their rules for sites, and can miss the same path. These are calculated steps on ideal slabs, and no forecast of whether or where a film grows, even where the methods agree. A rule that we built on such steps called 22 of 50 published cases of selective deposition rightly (44%), where always saying “no selectivity” gets 25."], "members": [{"member": "aniline", "note": "Ru(EtCp)₂ → C₁₄H₁₇Ru* + H*, by C–H scission, on the face's metal atoms.", "r²SCAN+rVV10": -0.67, "rev-vdW-DF2": -0.37, "optB88-vdW": -0.51}]}]}